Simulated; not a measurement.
{"formula": "IrP2", "space_group": "P2_1/c", "property": "spin–orbit splittings at the band edges", "method": {"name": "r²SCAN with spin–orbit coupling", "program": "dft", "known_error": "In our tests on 11 semiconductors with no atom heavier than tellurium, r²SCAN's split-off energies were typically 5% under the measured ones (in Carrier and Wei, arXiv:cond-mat/0403409), while its gaps are usually too narrow, and its spin splittings have had only one test against measurement (Sakano et al., arXiv:1205.3005)."}, "notes": ["The bands, and so the gap, were made self-consistent with spin–orbit coupling, with no atom moved.", "The crystal has an inversion, which with time reversal keeps every level twofold, so no band's spins are split.", "Coordinates of k are in the reciprocal axes of the conventional cell."], "values": {"r²SCAN_gap_without_the_coupling_eV": 0.74, "r²SCAN_gap_with_the_coupling_eV": 0.73, "valence_top_at": "near k = (0.42, 0.5, −0.53)", "conduction_bottom_at": "Γ", "valence_spin_splitting_meV": 0, "valence_spin_splitting_coefficient_α_eV_Å": 0, "conduction_spin_splitting_meV": 0, "conduction_spin_splitting_coefficient_α_eV_Å": 0}, "measured": ["Measured: optical gap 1.1 eV (298 K).", "Measured: optical gap 1.1 eV (300 K, direct)."], "structure": {"cell": {"a": 5.77, "b": 5.806, "c": 5.87, "beta": 111.32}, "sites": [["Ir", "4e", 0.2279, 0.0011, 0.2085], ["P", "4e", 0.1654, 0.1235, 0.8119], ["P", "4e", 0.3422, 0.6183, 0.1298]], "relaxed_in": "r²SCAN", "starting_structure": "a calculated one from the Materials Project"}, "ground_state": {"method": "r²SCAN", "program": "dft", "energy_above_hull_meV_per_atom": 0, "magnetic_order": "none"}, "notes_on_the_results": {"notes": ["Without the coupling, neither edge is a threefold level that lies clear of the other bands, so no split-off energy is given.", "The remaining notes are on the crystal's structure and ground state.", "At its size, the gap in r²SCAN is typically 20 to 40% too narrow, by our tests, and can be under half the real one."]}, "run_times": {"this_property": ["r²SCAN+SOC single point with band energies (12 atoms, 80 k-points, with a search for the band edges): 5.5 min on 16 vCPUs (AMD EPYC)."]}}